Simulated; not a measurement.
{"series": "Knocking atoms off a rearranged form of amorphous InGaZnO₄ with OH, then modified (added HF: 6 in the cell, or 5.2 per nm²), along the normal", "what_changes": "the kicked atoms", "about": "These values are gathered from the members' own records, and the series may have further members that aren't given here. A pair of members is compared in the methods that have both. The methods disagree on it if two put it in opposite orders, each by more than any stated margin, and it's otherwise too close to tell if one is within that margin. Signs are counted likewise. A percentage is null where the mean size is within the margin. Agreement between methods doesn't show that they're right.", "quantities": [{"quantity": "the least kick that takes it off, in eV", "methods_and_checks": ["Molecular dynamics in r²SCAN in VASP, on few k-points, with each threshold found to within 3%. Where surfaces are compared, each has one site, chosen for its few bonds to the host, and beside a foreign atom if any is. It needn't be the easiest site. A group's atoms all get the same velocity, and the threshold for a recoil of just one of them could be quite different. A sample was searched again in other functionals. Three thresholds in r²SCAN were checked against electron-beam damage. A threshold's largest part is the energy to free an atom, which was checked by 24 elements' cohesive energies, without zero-point or spin–orbit terms. In r²SCAN those are a mean of 0.36 eV (6%) off, and the differences between elements 0.51 eV (25%), of which 94% have the right sign. The three thresholds meet the marks that were set beforehand, and those differences miss theirs, of 20%. Neither check has a surface of this sort, so it's unchecked."], "members": [{"member": "F from atom 102, with 1 bond to Zn", "note": "Its own record lists doubts.", "r²SCAN": 6.25}, {"member": "In(OH₂) from atom 69, with 5 bonds to F and O", "note": "The search was stopped unfinished, for want of computing time. A kick of 17.53 eV took the In off, as InF(OH)₂(OH₂). The threshold may be much lower. Its own record lists doubts."}, {"member": "Zn(OH₂) from atom 78, with 4 bonds to F and O", "note": "ZnF(OH₂) leaves. Its own record lists doubts.", "r²SCAN": 14.1}, {"member": "ZnF from atom 79, with 5 bonds to F, O and Zn", "note": "ZnF₂(OH₂) leaves. Its own record lists doubts.", "r²SCAN": 10.7}]}, {"quantity": "the frozen removal energy, in eV", "methods_and_checks": ["In VASP, on few k-points. The energy to take the kicked atoms far away with every atom frozen, theirs and the slab's, as single points on the r²SCAN structure. The slab and the free atoms are each neutral, and each the lowest that a few starting spins led to. The other methods start from r²SCAN's electronic states, and only rVV10 has long-range dispersion. Nothing relaxes, so it's more than a desorption energy. It can't be measured."], "members": [{"member": "F from atom 102, with 1 bond to Zn", "note": "Its own record lists doubts.", "r²SCAN": 6.06, "r²SCAN+rVV10": 6.1, "PBEsol": 6.06, "RPBE": 5.46, "HSE06": 5.97}, {"member": "In(OH₂) from atom 69, with 5 bonds to F and O", "note": "Its own record lists doubts.", "r²SCAN": 13.95, "r²SCAN+rVV10": 14.33, "PBEsol": 13.45, "RPBE": 11.41, "HSE06": 14.36}, {"member": "Zn(OH₂) from atom 78, with 4 bonds to F and O", "note": "Its own record lists doubts.", "r²SCAN": 10.11, "r²SCAN+rVV10": 10.41, "PBEsol": 9.56, "RPBE": 7.9, "HSE06": 10.09}, {"member": "ZnF from atom 79, with 5 bonds to F, O and Zn", "note": "Its own record lists doubts.", "r²SCAN": 8.51, "r²SCAN+rVV10": 8.84, "PBEsol": 8.16, "RPBE": 6.22, "HSE06": 8.46}], "agreement": {"margin": 0.1, "all methods": {"on_each_member's_sign": {"agree": 4, "disagree": 0}, "on_each_pair's_order": {"agree": 6, "disagree": 0}}, "r²SCAN+rVV10 against r²SCAN": {"on_each_member's_sign": {"agree": 4, "disagree": 0}, "on_each_pair's_order": {"agree": 6, "disagree": 0}, "mean_difference": 0.263, "mean_absolute_difference_as_percent_of_the_mean_size": 2.7, "mean_absolute_difference_in_changes_between_members_as_percent_of_their_mean_size": 4.2}, "PBEsol against r²SCAN": {"on_each_member's_sign": {"agree": 4, "disagree": 0}, "on_each_pair's_order": {"agree": 6, "disagree": 0}, "mean_difference": -0.35, "mean_absolute_difference_as_percent_of_the_mean_size": 3.6, "mean_absolute_difference_in_changes_between_members_as_percent_of_their_mean_size": 7.1}, "RPBE against r²SCAN": {"on_each_member's_sign": {"agree": 4, "disagree": 0}, "on_each_pair's_order": {"agree": 6, "disagree": 0}, "mean_difference": -1.91, "mean_absolute_difference_as_percent_of_the_mean_size": 19.8, "mean_absolute_difference_in_changes_between_members_as_percent_of_their_mean_size": 23.3}, "HSE06 against r²SCAN": {"on_each_member's_sign": {"agree": 4, "disagree": 0}, "on_each_pair's_order": {"agree": 6, "disagree": 0}, "mean_difference": 0.0625, "mean_absolute_difference_as_percent_of_the_mean_size": 1.5, "mean_absolute_difference_in_changes_between_members_as_percent_of_their_mean_size": 6.1}}}]}